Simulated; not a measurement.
{"formula": "Mn2Zn5", "space_group": "C2/c", "property": "magnetic moments under pressure", "method": {"name": "r²SCAN, from cells of slightly less and more volume with the shape and atoms relaxed, at 0 K", "program": "dft", "known_error": "In our tests of r²SCAN on three strongly magnetic metals, the net moment's fall with pressure was within 12% of the measured one in two of them, but three times too small in YFe₂, and in 29 crystals whose d ln m/d ln V was 1 or more, another meta-GGA found no magnetic order in half, and typically differed by a factor of two in the rest."}, "notes": ["The remaining notes are on the crystal's structure and ground state.", "r²SCAN can give a metal moments that are too large, or that the real one lacks, and can choose the wrong order."], "values": {"log_moment_slope_with_log_volume": 0.58, "hydrostatic_bulk_modulus_GPa": 90.5}, "structure": {"cell": {"a": 12.16, "b": 4.64, "c": 7.032, "beta": 94.1}, "sites": [["Mn", "8f", 0.0721, 0.1706, 0.1088], ["Zn", "4e", 0, 0.6741, 0.25], ["Zn", "8f", 0.1417, 0.3296, 0.4629], ["Zn", "8f", 0.2144, 0.1711, 0.8258]], "relaxed_in": "r²SCAN", "starting_structure": "a calculated one from the Alexandria database"}, "ground_state": {"method": "r²SCAN", "program": "dft", "energy_above_hull_meV_per_atom": 41, "magnetic_order": "antiferromagnetic"}, "notes_on_the_results": {"notes": ["With 2% less and more volume (steps of 0.02 in ln V), and the shape and atoms relaxed, in the same magnetic order, the pressure changes by +1.89 and −1.73 GPa, which is a bulk modulus of 90.5 GPa. Each 1% of volume changes a by 0.30%, b by 0.37% and c by 0.33%, and the angles too.", "The integral of the spin density's size, which is 1.20 μB per atom, changes by −1.20% when squeezed and by +1.13% when stretched, so d ln m/d ln V is 0.58."]}, "run_times": {"this_property": ["r²SCAN relaxation in a fixed cell, 9 runs (28 atoms, 224 k-points, spin-polarised): from 51 s (1 step) to 2.8 min (4 steps) on 16 vCPUs (Intel Xeon), summing to 13 min."]}}